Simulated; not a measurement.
{"formula": "Rb2NiMnCl6", "space_group": "R-3m", "property": "band gap", "method": {"name": "HSE06, without phonons or spin–orbit coupling", "program": "dft", "known_error": "In our tests on 44 magnetic insulators of 3d metals, HSE06 missed the measured gap, mostly an edge of absorption, by 0.7 eV on average, and was usually too wide."}, "notes": ["The least direct gap is taken within one spin.", "Excitations within a partly filled d shell can absorb light far below this gap.", "Coordinates of k are in the reciprocal axes of the conventional cell.", "The remaining notes are on the crystal's structure and ground state.", "r²SCAN+U+rVV10 can choose the wrong magnetic order, or give one to a crystal that really has none."], "structure": {"cell": {"a": 6.982, "c": 34.898}, "sites": [["Rb", "6c", 0, 0, 0.1257], ["Rb", "6c", 0, 0, 0.2912], ["Ni", "3a", 0, 0, 0], ["Ni", "3b", 0, 0, 0.5], ["Mn", "6c", 0, 0, 0.4129], ["Cl", "18h", 0.161, 0.839, 0.4589], ["Cl", "18h", 0.1624, 0.8376, 0.04]], "relaxed_in": "r²SCAN+U+rVV10 (U = 2.4 eV on Ni and 1.7 eV on Mn)", "starting_structure": "a calculated one from the Alexandria database"}, "values": {"band_gap_eV": 3.43, "gap_type": "indirect, but nearly direct", "valence_top_at": "zone-boundary point k = (0.5, 0, 0.5)", "conduction_bottom_at": "zone-boundary point k = (0, 0.5, 1)", "least_direct_gap_eV": 3.44, "least_direct_gap_at": "zone-boundary point k = (0.5, 0, 0.5)", "sizes_of_the_largest_moments_within_atomic_spheres_μB": {"Mn": 4.43, "Ni": 1.68}}, "ground_state": {"method": "r²SCAN+U+rVV10", "program": "dft", "energy_above_hull_meV_per_atom": 7, "band_gap_eV": 2.51, "magnetic_order": "ferrimagnetic"}, "notes_on_the_results": {"notes": ["At their nearest, the two edges' k-points lie 0.27 Å⁻¹ apart.", "Both edges belong to the majority spin."]}, "run_times": {"this_property": ["HSE06 single point with band energies (20 atoms, 25 k-points, bands at 4 k-points, spin-polarised): 95 s on 16 vCPUs (Intel Xeon)."]}}